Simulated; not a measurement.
{"formula": "SrCu2GeSe4", "space_group": "Ama2", "property": "point defect", "of": {"defect": "Sr on Cu's site"}, "method": {"name": "r²SCAN supercell at one k-point, searched from several starting structures in PBEsol, corrected for its size, and set against HSE06's band edges", "program": "VASP 6.6.1, with our DFT code for the band edges and the permittivity, and pydefect 0.10.1 for the correction"}, "notes": ["Charges from +1 to −1 were calculated, in a supercell of 48 atoms whose images lie 10.8 Å apart. There, at one mean-value k-point, away from Γ, VASP relaxed twelve defect structures with PBEsol, and then, with r²SCAN, the best at each charge that the defect held. A relaxation stops, often at its first step in the second functional, once it is predicted to gain under 4 meV more in the first or 8 meV in the second, and that gain is counted. One that runs out of steps may have up to 50 meV left. The size correction (after Kumagai and Oba) uses a static permittivity of 11.5 to 12.7 by axis.", "The remaining notes are on the crystal's structure and ground state.", "r²SCAN puts Cu's and Ag's filled d levels too high, so such a compound's gap is typically 0.6 to 1.1 eV too narrow, and can close."], "caution": "Some of these results are doubtful; see the notes after them.", "structure": {"cell": {"a": 10.763, "b": 10.816, "c": 6.57}, "sites": [["Sr", "4a", 0, 0, 0], ["Cu", "8c", 0.1301, 0.2189, 0.4054], ["Ge", "4b", 0.25, 0.3536, 0.903], ["Se", "4b", 0.25, 0.0522, 0.2451], ["Se", "4b", 0.25, 0.3934, 0.2587], ["Se", "8c", 0.0765, 0.2471, 0.7589]], "relaxed_in": "r²SCAN", "starting_structure": "a calculated one from the Materials Project"}, "values": {"host_band_gap_eV": 1.7, "stable_charges": [1, -1], "further_charges_may_be_stable": true, "transition_levels": [{"charges": "+1/-1", "above_valence_band_eV": 1.6, "below_conduction_band_eV": 0.1}], "formation_energy_with_fermi_level_at_valence_band_top_eV": {"+1": 0.83, "-1": 4.02}, "formation_energy_with_fermi_level_in_mid_gap_eV": 1.68, "growth_for_these_energies": {"favours_the_defect": "most", "chemical_potentials_from_elements_at_0_K_eV": {"Sr": -4.2, "Cu": -0.09}, "in_equilibrium_with": ["the phases into which the crystal would decompose, in its place", "elemental Ge", "solid SrSe from the Materials Project", "solid Cu₅Ge₂Se₇ (structure by analogy)", "solid Sr₂Ge₂Se₅ from the Materials Project"]}}, "ground_state": {"method": "r²SCAN", "program": "our DFT code", "energy_above_hull_meV_per_atom": 12, "magnetic_order": "none"}, "notes_on_the_results": {"notes": ["Aligned by the mean electrostatic potential, HSE06's valence-band top lies 0.62 eV below r²SCAN's, and its conduction-band bottom 0.15 eV above r²SCAN's, whose gap is 0.92 eV with the supercell's settings. Unless it is said below, a deep level stays put while those edges move, so its depth changes by that edge's shift.", "The level (+1/−1) takes more than one electron at once, but there the charge 0 lies 0.05 eV higher by a hydrogen-like estimate, so near that a negative U isn't shown.", "At a charge of +1, it has 8 Se at 3.06 to 3.46 Å, 1 Cu at 3.24 Å, 2 Ge at 3.34 Å and 1 Sr at 3.68 Å, where Cu had 4 Se at 2.41 to 2.48 Å and 1 Cu at 2.58 Å (of which 1 Cu is now 4.24 Å away and 1 Se is now 5.03 Å away), and lies 2.5 Å off the site. At a charge of −1, it has 5 Se at 2.84 to 3.45 Å and 1 Cu at 3.08 Å, where Cu had 4 Se at 2.41 to 2.48 Å and 1 Cu at 2.58 Å, and lies 1.3 Å off the site, and one Se atom has moved 0.9 Å away from the defect's site.", "These energies put the crystal 12 meV per atom above its competing phases of other formulas, which is within the functional's error, so it is taken as level with them, which narrows the chemical potentials' range or fixes them.", "The level (+1/−1) lies so near the conduction-band bottom that the charge −1 may not be stable. At a charge of +1 it has moved so far that it is really an interstitial beside a vacancy. This Sr has its usual valence at a charge of +1, so at −1 the last electrons may be trapped on the host's atoms beside it. Only the nearest neighbours are listed, so longer bonds may be left out."], "on_the_method": {"known_error": "This sort of defect wasn't checked systematically, but donors' levels deeper than 0.1 eV were 0.4 eV from measured ones on average, and anion vacancies' 0.6 eV; formation energies were 0.5 eV off for Schottky and Frenkel pairs, nearly all in halides, and a like calculation of neutral oxygen vacancies was 0.8 eV off."}}, "run_times": {"this_property": ["Our DFT code, r²SCAN single point (16 atoms, 32 k-points): 11 s on 4 vCPUs (Intel Xeon 6975P-C).", "Our DFT code, HSE06 single point with band energies (16 atoms, 63 k-points, bands at 3 k-points): 6.8 min on 16 vCPUs (Intel Xeon).", "Our DFT code, r²SCAN single point with band energies (16 atoms, 63 k-points, bands at 4 k-points): 29 s on 4 vCPUs (Intel Xeon).", "Our DFT code, r²SCAN DFPT Γ-point phonons, permittivity and Born charges with their ground state (16 atoms, 75 k-points, 320-point k-mesh for the density and further k-points of its own for the field's response): 8.2 min on 16 vCPUs (AMD EPYC).", "pydefect, finite-size charge corrections, 10 runs: 2 to 4 s each on 4 vCPUs (Intel Xeon), summing to 30 s.", "Its runs, timed or not, include those on the perfect crystal, and any on an element, but not those behind its hull of competing phases."]}}